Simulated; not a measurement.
{"formula": "Zr2MoGa2", "space_group": "P4/mbm", "property": "plasma frequency and Fermi velocity", "method": {"name": "r²SCAN", "program": "The DFT code and BoltzTraP2 26.3.1", "known_error": "In our tests on 28 metals, its plasma frequencies missed the measured ones by 13% in the median and were mostly too high, most of all in the magnets Fe and FeSn, at 1.7 and 2.6 times the measured."}, "notes": ["BoltzTraP2 interpolated the bands from 125 irreducible k-points. The sums over the Fermi surface are at 300 K, without spin–orbit coupling. The plasma frequency is Drude's, unscreened. All electrons are taken to have one mean free path λ, which isn't calculated. Correlations that make electrons heavier are left out."], "structure": {"cell": {"a": 6.975, "c": 3.717}, "sites": [["Zr", "4g", 0.1785, 0.6785, 0], ["Mo", "2b", 0, 0, 0.5], ["Ga", "4h", 0.374, 0.874, 0.5]], "relaxed_in": "r²SCAN", "starting_structure": "a calculated one from the Alexandria database"}, "values": {"plasma_frequency_eV": 3.92, "rms_fermi_velocity_1e5_m_per_s": 4.35, "resistivity_times_mean_free_path_1e-16_ohm_m2": 14.3, "lowest_plasma_frequency_eV": 3.53, "highest_plasma_frequency_eV": 4.6, "resistivity_times_mean_free_path_along_best_axis_1e-16_ohm_m2": 10.7, "resistivity_times_mean_free_path_along_worst_axis_1e-16_ohm_m2": 17.2}, "ground_state": {"method": "r²SCAN", "program": "dft", "energy_above_hull_meV_per_atom": 73, "magnetic_order": "none"}, "notes_on_the_results": {"notes": ["The plasma frequency is 3.53 eV in the ab plane and 4.60 along c, with a root mean square of 3.92. On their own k-mesh, these sums have 0.56 states per eV and atom at the Fermi level.", "The resistivity times λ is 17.2 × 10⁻¹⁶ Ω m² in the ab plane and 10.7 along c, with a harmonic mean of 14.3."]}, "run_times": {"this_property": ["r²SCAN single point with band energies (10 atoms, 224 k-points, bands at 54 k-points): 13 s on 4 vCPUs (AMD EPYC).", "r²SCAN single point with band energies, 2 runs (10 atoms, 224 k-points): 8 s (bands at 125 k-points) and 35 s (bands at 320 k-points) on 16 vCPUs.", "BoltzTraP2, band interpolation and Boltzmann transport, 2 runs (10 atoms): 3 s (8 bands, 125 irreducible k-points) and 4 s (7 bands, 54 irreducible k-points) on 4 vCPUs (AMD EPYC).", "Together these used 13 vCPU-minutes."]}}